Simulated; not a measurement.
{"property": "hyperfine couplings of a paramagnetic defect, as ESR and ENDOR would see them", "host": "rutile SnO₂", "formula": "SnO2", "defect": "In on a site of Sn next to In on a site of Sn", "symbol": "In_Sn–In_Sn", "charge": -1, "spin_S": "1/2", "method": "Every coupling is calculated by DFT, and not measured, in the plane-wave PAW program VASP 6.6.1 (a patched build), with the tensors as in Szász, Hornos, Marsman and Gali (Phys. Rev. B 88, 075202). Each is under its method's name: the screened hybrid HSE06; DD-PBE0, an unscreened hybrid with a share of 1/ε∞ = 0.243 of exact exchange (with ε∞ from r²SCAN in our DFT code); the meta-GGA r²SCAN; or the GGA PBEsol. With less exact exchange a trapped carrier tends to spread further. The cell has 120 sites, on r²SCAN's lattice from our DFT code, with the Γ point alone, a cutoff of 400 eV and the PAW files In_d, O and Sn_d_GW. The starting structure and the spin came from an earlier search over sites, shapes and spins, in r²SCAN and HSE06 in our DFT code. HSE06 relaxed it at that spin, aiming at forces under 0.05 eV/Å. Each method was then made self-consistent at that one structure and spin, from HSE06's orbitals. The contact term includes VASP's perturbative term for the core's polarisation at O, which VASP finds with a GGA's potential in every method. It leaves out the frozen core's polarisation at In and Sn. The calculation is scalar-relativistic, with no spin–orbit coupling, and so has no g shift and no orbital term. It has no vibrations either. Nuclear spins, moments and abundances are from EasySpin's table, after Stone (IAEA INDC(NDS)-0658 and 0650).", "lab_check": "For nuclei other than transition-metal guests' own, the method passed its check against 73 measured couplings of 45 centres: HSE06's median error in a coupling's size was 7%, with 65 within 30%. DD-PBE0's was 7%, r²SCAN's 10% and PBEsol's 19%. HSE06's median error in 16 measured quadrupole couplings' sizes was 8%, and 58 of 71 centres had the point group of their source's model. Signs weren't checked, and many of the measured values were read from abstracts or from others' tables. Another 8 measured centres have no finished calculation.", "known_error": "In tests in HSE06 on a few centres, the largest coupling of the atom with the most spin changed by up to 7% in a cell twice as large (5 centres, in SiC, AlN, Si₃N₄ and HfO₂), by up to 3% with a higher cutoff and finer grids (9 centres), and by under 1% when relaxed further (10). In the first two of those tests, weaker couplings changed by up to 11% and 6%. All of those were at the Γ point. For five more centres in smaller cells of InGaZnO₄, In₂O₃ and ZnO, three of them at a mean-value point, the higher cutoff and finer grids changed none by over 4%. In narrower gaps the spin reaches further, and the errors are larger: for Se⁺ in Si, in PBEsol, 512 sites on a mesh changed the nearest Si's coupling by about 20%, and a weaker one by over a factor of two. Each PAW file was tested on a few small radicals or free ions, against all-electron X2C in PySCF in the same functional, with the coupling's operator by our own code. Each isotope below has VASP's error in a for the worst test with s-like spin, and for the worst with pure p or d spin, whose a comes from polarisation alone, where there was such a test. Those errors are percentages of the all-electron HSE06 value, and a positive one lies on the side away from zero. With p or d spin, much of r²SCAN's and PBEsol's difference from HSE06 in a is this error in the core's treatment, so b and the atoms' spins compare the functionals more fairly. The field gradients weren't tested in that way. Quadrupole couplings of B, Zn, Ga, Ge and In may be somewhat off. Searching 61 defects again, with three times the random moves, found a lower state at 7 of their 183 stable charges (4%).", "definitions": "Couplings are for H = S·A·I, with the state's whole spin S, and include the sign of the isotope's magnetic moment. The isotropic part a is the contact term. The axial part b is half of the dipolar principal value of largest size, so an axial tensor has a + 2b along its axis and a − b across it. At g = 2, 28.0 MHz splits a line by 1 mT. Vzz is the electric field gradient's principal value of largest size, and η is |Vxx − Vyy|/|Vzz|. In the methods other than HSE06, b and Vzz are from the principal values whose axes lie nearest to HSE06's. An atom's spin is the net spin, in electrons, of all the space that is nearer to it than to any other atom, so a vacancy's is shared among its neighbours. The parts by angular momentum are those within its PAW sphere, which misses much of a diffuse orbital and can take in some of a neighbour's. Places are in Å from the defect's middle. They and the axes are in the Cartesian frame of the primitive cell below. A small v is a vacancy.", "structure_in_HSE06": {"in_words": "One In lies on a 6-fold site of Sn, with 6 O at 2.09 to 2.25 Å. One In lies on a 6-fold site of Sn, with 6 O at 2.06 to 2.21 Å. Those two atoms are 3.98 Å apart.", "atoms_as_element_x_y_z_spin": ["In -1.28 1.28 -0.83 0.00", "In 1.28 -1.28 0.83 0.00", "O 2.71 -2.75 0.83 0.00", "O -2.17 2.18 -2.49 0.00", "O 0.30 2.69 -0.76 0.01", "O -2.68 -0.31 -0.75 0.01", "O 2.10 -0.22 -0.83 0.01", "O 0.22 -2.11 -0.83 0.01", "O -2.16 2.16 0.91 0.00", "O 0.23 -2.11 2.49 0.01", "O 2.11 -0.23 2.49 0.01", "O -0.28 0.28 -2.44 0.00", "O -0.28 0.28 0.93 0.91"]}, "spin_on_all_atoms_by_element": {"HSE06": {"In": -0.01, "O": 1.02, "Sn": -0.01}, "DD-PBE0": {"In": -0.01, "O": 1.02, "Sn": -0.01}, "r²SCAN": {"In": -0.01, "O": 1.03, "Sn": -0.02}, "PBEsol": {"In": -0.01, "O": 1.03, "Sn": -0.02}}, "isotopes": {"¹¹⁵In": {"I": "9/2", "γ/2π_MHz/T": 9.386, "Q_barn": 0.77, "natural_abundance_percent": 95.71, "tests_on_radicals": {"with s-like spin": {"all_electron_a_in_HSE06_MHz": 3007, "VASP's_error_percent": {"HSE06": -3, "r²SCAN": 0, "PBEsol": 1}}, "with pure p spin": {"all_electron_a_in_HSE06_MHz": -489, "VASP's_error_percent": {"HSE06": -3, "r²SCAN": 2, "PBEsol": -2}}, "VASP's_error_in_b_in_HSE06_percent": 0}}, "¹⁷O": {"I": "5/2", "γ/2π_MHz/T": -5.774, "Q_barn": -0.0256, "natural_abundance_percent": 0.038, "tests_on_radicals": {"with s-like spin": {"all_electron_a_in_HSE06_MHz": -275, "VASP's_error_percent": {"HSE06": 3, "r²SCAN": 15, "PBEsol": 6}}, "with pure p spin": {"all_electron_a_in_HSE06_MHz": -58.8, "VASP's_error_percent": {"HSE06": 5, "r²SCAN": 69, "PBEsol": 19}}, "VASP's_error_in_b_in_HSE06_percent": 2}}, "¹¹⁹Sn": {"I": "1/2", "γ/2π_MHz/T": -15.966, "natural_abundance_percent": 8.59, "tests_on_radicals": {"with s-like spin": {"all_electron_a_in_HSE06_MHz": -4108, "VASP's_error_percent": {"HSE06": -2, "r²SCAN": -3, "PBEsol": 4}}, "with pure p spin": {"all_electron_a_in_HSE06_MHz": -1134, "VASP's_error_percent": {"HSE06": -9, "r²SCAN": -22, "PBEsol": 8}}, "VASP's_error_in_b_in_HSE06_percent": 0}}}, "about_the_shells": "No symmetry was imposed on the runs. The approximate point group has those of the crystal's operations that keep the nearby atoms within 0.07 Å (0.2 Å in a flexible network, if its bonds match), and the main spins and their couplings within 15%, in HSE06 or on a mesh if one was run. Spins and tensors are averaged over it, since the supercell and its k-point often have less symmetry than the defect. Where they split like nuclei by more than that, the group found is too low. A shell is the nuclei of one element that lie about as far from the defect's middle and whose principal values match within about 5% of the largest, by symmetry or by chance. Its values are their mean, and its place, neighbours and axis are those of one of them. Only the defect's own atoms, those with the most spin and the most strongly coupled are given, and none that lies nearly as close to the defect's image in the next cell. The values are for one frozen structure, whose spin can be gathered on fewer atoms than ESR finds. A real centre that hops or tunnels between like distortions shows their average, and one on another of the host's sites may differ.", "approximate_point_group": "Cs", "shells": [{"nucleus": "¹¹⁵In", "count": 1, "role": "the defect's own", "place_Å": "1.28 -1.28 0.83", "from_the_nearest_atom_with_the_most_spin_Å": 2.21, "neighbours": "6 O at 2.06 to 2.21 Å", "spin_on_each_atom": {"HSE06": -0.004, "DD-PBE0": -0.004, "r²SCAN": -0.006, "PBEsol": -0.004}, "spin_in_its_sphere_in_HSE06": {"s": -0.003, "p": -0.005, "d": -0.001}, "isotropic_a_MHz": {"HSE06": -56.8, "DD-PBE0": -56.1, "r²SCAN": -64.4, "PBEsol": -62.6}, "axial_b_MHz": {"HSE06": -1.43, "DD-PBE0": -1.41, "r²SCAN": -1.54, "PBEsol": -0.97}, "principal_values_in_HSE06_MHz": [-59.7, -55.6, -55.2], "axis_of_b_in_HSE06": "-0.70 0.70 0.08", "quadrupole_coupling_eQVzz/h_MHz": {"HSE06": -108, "DD-PBE0": -108, "r²SCAN": -93.2, "PBEsol": -86.5}, "η_in_HSE06": 0.83}, {"nucleus": "¹¹⁵In", "count": 1, "role": "the defect's own", "place_Å": "-1.28 1.28 -0.83", "from_the_nearest_atom_with_the_most_spin_Å": 2.25, "neighbours": "6 O at 2.09 to 2.25 Å", "spin_on_each_atom": {"HSE06": -0.004, "DD-PBE0": -0.004, "r²SCAN": -0.005, "PBEsol": -0.004}, "spin_in_its_sphere_in_HSE06": {"s": -0.002, "p": -0.005, "d": -0.001}, "isotropic_a_MHz": {"HSE06": -55.3, "DD-PBE0": -54.6, "r²SCAN": -60.6, "PBEsol": -66.4}, "axial_b_MHz": {"HSE06": -1.87, "DD-PBE0": -1.85, "r²SCAN": -1.84, "PBEsol": -1.27}, "principal_values_in_HSE06_MHz": [-59.1, -54.0, -52.8], "axis_of_b_in_HSE06": "0.53 -0.53 0.66", "quadrupole_coupling_eQVzz/h_MHz": {"HSE06": 146, "DD-PBE0": 146, "r²SCAN": 132, "PBEsol": 127}, "η_in_HSE06": 0.26}, {"nucleus": "¹⁷O", "count": 1, "role": "the one with the most spin in HSE06", "place_Å": "-0.28 0.28 0.93", "neighbours": "1 Sn at 2.12 Å and 2 In at 2.21 to 2.25 Å", "spin_on_each_atom": {"HSE06": 0.912, "DD-PBE0": 0.91, "r²SCAN": 0.736, "PBEsol": 0.48}, "spin_in_its_sphere_in_HSE06": {"s": 0.013, "p": 0.719}, "isotropic_a_MHz": {"HSE06": -50.0, "DD-PBE0": -49.7, "r²SCAN": -83.5, "PBEsol": -17.4}, "core's_part_of_a_in_HSE06_MHz": 114, "axial_b_MHz": {"HSE06": -133, "DD-PBE0": -132, "r²SCAN": -108, "PBEsol": -68.1}, "principal_values_in_HSE06_MHz": [-315, 83.2, 81.8], "axis_of_b_in_HSE06": "0.71 0.71 0.00", "quadrupole_coupling_eQVzz/h_MHz": {"HSE06": -14.1, "DD-PBE0": -14.1, "r²SCAN": -10.4, "PBEsol": -3.99}, "η_in_HSE06": 0.2}, {"nucleus": "¹¹⁹Sn", "count": 1, "place_Å": "-1.29 1.29 2.50", "from_the_nearest_atom_with_the_most_spin_Å": 2.12, "neighbours": "6 O at 2.01 to 2.12 Å", "spin_on_each_atom": {"HSE06": -0.006, "DD-PBE0": -0.006, "r²SCAN": -0.007, "PBEsol": -0.005}, "spin_in_its_sphere_in_HSE06": {"s": -0.004, "p": -0.007, "d": -0.002, "f": 0.001}, "isotropic_a_MHz": {"HSE06": 141, "DD-PBE0": 141, "r²SCAN": 157, "PBEsol": 162}, "axial_b_MHz": {"HSE06": 6.34, "DD-PBE0": 6.26, "r²SCAN": 5.81, "PBEsol": 3.75}, "principal_values_in_HSE06_MHz": [154, 138, 131], "axis_of_b_in_HSE06": "-0.55 0.55 0.64"}, {"nucleus": "¹¹⁹Sn", "count": 1, "place_Å": "-3.59 3.59 0.84", "from_the_nearest_atom_with_the_most_spin_Å": 4.68, "neighbours": "6 O at 2.03 to 2.07 Å", "spin_on_each_atom": {"HSE06": -0.001, "DD-PBE0": -0.001, "r²SCAN": -0.001, "PBEsol": -0.001}, "isotropic_a_MHz": {"HSE06": 16.1, "DD-PBE0": 16.0, "r²SCAN": 27.4, "PBEsol": 35.9}, "axial_b_MHz": {"HSE06": 0.43, "DD-PBE0": 0.43, "r²SCAN": 0.5, "PBEsol": 0.42}, "principal_values_in_HSE06_MHz": [17.0, 15.7, 15.7], "axis_of_b_in_HSE06": "-0.71 0.71 -0.02"}, {"nucleus": "¹¹⁹Sn", "count": 2, "place_Å": "1.18 3.59 4.03", "from_the_nearest_atom_with_the_most_spin_Å": 4.76, "neighbours": "6 O at 2.05 to 2.08 Å", "spin_on_each_atom": {"HSE06": 0.0, "DD-PBE0": 0.0, "r²SCAN": 0.0, "PBEsol": 0.0}, "spin_in_its_sphere_in_HSE06": {"d": 0.001}, "isotropic_a_MHz": {"HSE06": 15.4, "DD-PBE0": 15.3, "r²SCAN": 27.8, "PBEsol": 24.4}, "axial_b_MHz": {"HSE06": -0.96, "DD-PBE0": -0.97, "r²SCAN": -0.64, "PBEsol": -0.34}, "principal_values_in_HSE06_MHz": [16.4, 16.4, 13.5], "axis_of_b_in_HSE06": "0.47 0.54 0.70"}, {"nucleus": "¹¹⁹Sn", "count": 2, "place_Å": "1.18 3.59 -2.37", "from_the_nearest_atom_with_the_most_spin_Å": 4.89, "neighbours": "6 O at 2.04 to 2.07 Å", "spin_on_each_atom": {"HSE06": 0.0, "DD-PBE0": 0.0, "r²SCAN": 0.0, "PBEsol": -0.001}, "isotropic_a_MHz": {"HSE06": 11.2, "DD-PBE0": 11.2, "r²SCAN": 21.2, "PBEsol": 21.8}, "axial_b_MHz": {"HSE06": -0.69, "DD-PBE0": -0.69, "r²SCAN": -0.49, "PBEsol": -0.25}, "principal_values_in_HSE06_MHz": [11.9, 11.9, 9.84], "axis_of_b_in_HSE06": "-0.45 -0.54 0.71"}, {"nucleus": "¹¹⁹Sn", "count": 1, "place_Å": "1.17 -1.17 4.02", "from_the_nearest_atom_with_the_most_spin_Å": 3.71, "neighbours": "6 O at 2.03 to 2.09 Å", "spin_on_each_atom": {"HSE06": 0.0, "DD-PBE0": 0.0, "r²SCAN": -0.001, "PBEsol": -0.001}, "isotropic_a_MHz": {"HSE06": 10.9, "DD-PBE0": 10.9, "r²SCAN": 26.3, "PBEsol": 29.7}, "axial_b_MHz": {"HSE06": -0.44, "DD-PBE0": -0.43, "r²SCAN": -0.37, "PBEsol": -0.25}, "principal_values_in_HSE06_MHz": [11.5, 11.2, 10.1], "axis_of_b_in_HSE06": "0.43 -0.43 0.79"}], "agreement_between_methods": {"about": "Each is against HSE06. The overlap is 1 − Σ|s − s′|/Σ(|s| + |s′|) over all atoms, and is 1 where their spins are the same. The counts and the mean are over the shells above that have a principal value of 5 MHz or more in HSE06, and the mean is of the changes' sizes, in the principal value whose axis lies nearest to that of HSE06's largest. DD-PBE0 has nearly HSE06's share of exact exchange in this host, so their agreement is little test.", "DD-PBE0": {"overlap_of_the_atoms'_spins": 1.0, "shells_with_the_same_sign_of_a": "8 of 8", "same_strongest_shell": true, "mean_change_in_the_largest_principal_value_percent": 1}, "r²SCAN": {"overlap_of_the_atoms'_spins": 0.82, "shells_with_the_same_sign_of_a": "8 of 8", "same_strongest_shell": true, "mean_change_in_the_largest_principal_value_percent": 49}, "PBEsol": {"overlap_of_the_atoms'_spins": 0.58, "shells_with_the_same_sign_of_a": "8 of 8", "same_strongest_shell": false, "mean_change_in_the_largest_principal_value_percent": 62}}, "host_crystal": {"space_group": "P4_2/mnm", "primitive_cell_Å": ["0.0000 0.0000 3.2007", "4.7596 0.0000 0.0000", "0.0000 4.7596 0.0000"], "supercell_matrix": [[-2, 2, -1], [2, -1, -2], [-2, -2, 1]], "nearest_image_Å": 12.4}, "run_times": ["a rough start in PBEsol or PBEsol+U, an HSE06 relaxation, and the couplings in HSE06 and then in the three other methods, in VASP (120 atoms): 5,828 s on 16 vCPUs (AMD EPYC)."]}